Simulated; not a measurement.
{"formula": "Ba2Ag5In5", "space_group": "Pmmm", "property": "optical response and colour of a metal", "method": {"name": "r²SCAN", "program": "dft", "known_error": "In our tests on 21 metals, its reflectance near 633 nm missed the measured one by 4 percentage points in the median, but by 19 to 28 in copper, TiN and AuAl₂, and in an earlier test by 38 in VN."}, "notes": ["The spectrum is that of independent particles, without local fields or spin–orbit coupling. The free electrons' damping isn't calculated, but taken as 0.1 eV. The transitions between bands are smeared by 0.1 eV, and their lifetimes, which would smooth peaks and dips, are left out.", "A reflectance is a flat surface's at normal incidence, and the colour is that of its mirror reflection in daylight. They and ε are means over polarisations. The film is free-standing and has that mean ε, and the sunlight is AM1.5G. The sphere is far smaller than the wavelength, and a value for a range is a mean over photon energy.", "r²SCAN puts the filled d bands of Ag too high, so any transitions from them begin too low, in a true metal by some tenths of an eV.", "The lowest plasmon is taken as the first energy at which ε₁ rises through zero with an ε₂ under 2, or under 5 if that zero is sharp. The strongest peak of energy loss can lie far higher. Over 8 eV ε₁ often grazes zero, so the plasmon can be many eV wide, and another zero could have counted. Its energy hasn't been tested against measurement."], "values": {"unscreened_plasma_energy_of_free_electrons_eV": 4.34, "least_unscreened_plasma_energy_over_polarisations_eV": 3.46, "polarisation_of_plasmon_and_onset": "along a", "lowest_plasmon_eV": 9.38, "interband_onset_eV": null, "reflectance_percent": {"450 nm": 61, "550 nm": 67, "633 nm": 66, "650 nm": 65}, "permittivity_at_633_nm": {"ε1": -10, "ε2": 19}, "interband_ε2": {"0.5 eV": 101, "0.75 eV": 50, "1 eV": 32, "1.25 eV": 27, "1.5 eV": 22, "2 eV": 18, "3 eV": 8.0, "5 eV": 3.6}, "plasmonic_quality_−ε1/ε2_at_633_nm": 0.54, "colour_CIELAB": {"L*": 85, "a*": -2, "b*": 4, "C*": 5}, "sunlight_absorbed_by_an_opaque_piece_percent": 32, "daylight_through_a_10_nm_film_percent": 26, "width_of_hyperbolic_range_eV": 0.0, "absorption_of_a_small_sphere_in_water_um2_per_um3": {"400 to 700 nm": 20, "700 to 1350 nm": 4.9}, "mean_interband_ε2_from_800_to_2500_nm": 41}, "structure": {"cell": {"a": 4.615, "b": 6.061, "c": 10.924}, "sites": [["Ba", "1a", 0, 0, 0], ["Ba", "1g", 0, 0.5, 0.5], ["Ag", "1d", 0.5, 0, 0.5], ["Ag", "4v", 0.5, 0.248, 0.2563], ["In", "1f", 0.5, 0.5, 0], ["In", "2q", 0, 0, 0.3351], ["In", "2r", 0, 0.5, 0.1838]], "relaxed_in": "r²SCAN", "starting_structure": "a calculated one from the Alexandria database"}, "ground_state": {"method": "r²SCAN", "program": "dft", "energy_above_hull_meV_per_atom": 89, "magnetic_order": "none"}, "notes_on_the_results": {"notes": ["The free electrons' plasma energy is 4.34 eV (5.5 along a, 3.9 along b and 3.5 along c). The plasmon is given for light polarised along a, where the crystal conducts best. With the transitions between bands, the lowest plasmon lies at 9.38 eV, where that polarisation's ε₁ rises through zero and ε₂, with the free electrons' part, is 1.1.", "For light polarised along a, the ε₂ of the transitions between bands is already over 1 at 0.3 eV, the lowest energy that is looked at, so no onset is given. A clear window, in which it stays under 1 just above the plasmon, is looked for only where the plasmon lies under 5 eV.", "At 633 nm, by axis, ε is −17 + 14i along a, −2.8 + 20i along b and −11 + 23i along c. Depending on the polarisation, it reflects 76% along a, 56% along b and 66% along c, a contrast of 19 points by the unrounded values.", "The absorption of a small sphere of it in water has no strong, clear peak between 0.5 and 5 eV, but rises to 133 μm² per μm³ by 5 eV. The sphere's plasmon needs ε₁ near −3.5 and a small ε₂.", "The remaining notes are on the crystal's structure and ground state.", "Another structure of this formula, one built by analogy with a form of Ba₂Ag₅Al₅, in space group Amm2, lies 25 meV per atom below the crystal."]}, "run_times": {"this_property": ["r²SCAN single point with independent-particle optics (12 atoms, 210 k-points, 105-point k-mesh for the optics, 187 bands, k·p interpolation between the k-points): 4.5 min on 4 vCPUs (Intel Xeon)."]}}